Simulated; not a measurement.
{"material": "GaP₀.₅Sb₀.₅/MgSe on InP(110)", "family": "junctions between semiconductors of different families", "design": {"substrate": "InP", "face": "110", "first": "GaP0.5Sb0.5", "second": "MgSe"}, "junction": "GaP₀.₅Sb₀.₅/MgSe on InP(110)", "substrate": "InP", "face": "110", "method": "VASP. Each layer is strained to the substrate's lattice and relaxed in r²SCAN+rVV10. Its band edges are HSE06's, plus the shift that spin–orbit coupling gives the valence edge in r²SCAN. A superlattice of the two, relaxed in r²SCAN, lines them up. An alloy's conduction edge is the centre of its lowest unfolded valley. Its valence edge comes from the centre of its cell's three top levels, split again by the standard three-band formula, with its parents' calculated splitting under this strain and the cell's own strength of spin–orbit coupling.", "check_against_measurements": {"summary": "Against 14 measured junctions between families, the barrier for holes missed by 0.38 eV on average and by up to 0.75. Ten have germanium or its tin alloy as one side, six of them from one laboratory, and all ten steps came out too large in size. Only two join a III–V to a II–VI, and both came out about 0.2 eV too small. The other two, with silicon and copper chloride, came out 0.6 eV too small, and silicon-rich layers were left out of these rules after that was seen. Ten were measured on (001), where the offset depends on the interface's make-up, and all were calculated on (110). Barriers for electrons missed by 0.34 on average, their changes were no better than predicting none, and the gaps weren't scored.", "properties": {"barrier for holes": {"bar": "missed, with values 0.38 eV off on average against a bar of 0.34, though its error in a change is 0.17 where predicting no change has 0.49", "least_change_taken_as_resolved": "0.65 eV"}}, "failed": {"barrier for electrons": "an error in a change of 0.34 eV, against a bar of 0.17 and 0.33 for predicting no change"}}, "limits": "The atoms are at rest and the interfaces abrupt. Each layer is taken as coherent and uniform, whether or not it could be grown so. This method's gaps are mostly too small, by up to about 0.3 eV in cubic III–V compounds, 0.5 in cubic II–VI ones and 0.9 in ZnO, so it can close a narrow gap that is really open. Real interfaces between families mix and dope each other, which is left out. Against the centre of the top levels in cells of 256 atoms, in r²SCAN without spin–orbit coupling, an alloy's valence edge was mostly within 0.04 eV, but up to 0.12 too low in alloys of very unlike anions, whose highest, partly localised level lay up to 0.18 above it. The small cell also mixes the valleys, so the conduction edge can lie 0.3 eV above the cell's lowest level, and is then uncertain by about 0.1.", "definition": "A barrier is the step in energy that a carrier meets in passing from the first layer into the second, as the mean of the superlattice's two interfaces. For electrons it is the second layer's conduction edge less the first's, and for holes the first layer's valence edge less the second's.", "barriers_eV": {"HSE06": {"electrons": 0.403, "holes": 2.218}, "HSE06 with spin–orbit coupling": {"electrons": 0.403, "holes": 2.194}}, "alignment_as_calculated": "of type I, with both carriers in the first layer, though its smaller barrier is near enough to zero for the method's error to change the type", "first_layer": {"material": "GaP0.5Sb0.5", "cell": "one special quasirandom structure of 32 atoms", "unstrained_a_by_Vegards_law_A": 5.772, "mean_strain_in_plane_percent": 1.96, "strain_along_growth_axis_percent": -1.01, "mean_tensile_stress_in_plane_GPa": 3.1, "mean_bond_lengths_A": {"Ga–P": 2.42, "Ga–Sb": 2.638}, "band_gap_eV": {"HSE06": 1.023, "HSE06 with spin–orbit coupling": 0.937}, "HSE06_valleys_above_conduction_edge_eV": {"Γ": [0.0], "L": [0.09, 0.09, 0.34, 0.35], "X": [0.6, 0.6, 0.4], "Δ": [0.48, 0.48, 0.4]}, "splitting_of_top_two_valence_bands_from_its_parents_under_this_strain_eV": 0.161, "small_cells_own_highest_level_above_the_valence_edge_eV": 0.111, "structure_before_relaxing": {"cell_A": [[8.323, 0.0, 0.0], [0.0, 11.77, 0.0], [0.0, 0.0, 8.068]], "symbols": ["Ga", "P", "Ga", "P", "Ga", "P", "Ga", "P", "Ga", "Sb", "Ga", "P", "Ga", "P", "Ga", "Sb", "Ga", "Sb", "Ga", "P", "Ga", "P", "Ga", "Sb", "Ga", "Sb", "Ga", "Sb", "Ga", "Sb", "Ga", "Sb"], "positions_A": [[0.0, 0.0, 1.009], [0.0, 1.471, 3.026], [2.081, 2.942, 3.026], [2.081, 4.414, 1.009], [0.0, 0.0, 5.043], [0.0, 1.471, 7.06], [2.081, 2.942, 7.06], [2.081, 4.414, 5.043], [0.0, 5.885, 1.009], [0.0, 7.356, 3.026], [2.081, 8.828, 3.026], [2.081, 10.299, 1.009], [0.0, 5.885, 5.043], [0.0, 7.356, 7.06], [2.081, 8.828, 7.06], [2.081, 10.299, 5.043], [4.161, 0.0, 1.009], [4.161, 1.471, 3.026], [6.242, 2.942, 3.026], [6.242, 4.414, 1.009], [4.161, 0.0, 5.043], [4.161, 1.471, 7.06], [6.242, 2.942, 7.06], [6.242, 4.414, 5.043], [4.161, 5.885, 1.009], [4.161, 7.356, 3.026], [6.242, 8.828, 3.026], [6.242, 10.299, 1.009], [4.161, 5.885, 5.043], [4.161, 7.356, 7.06], [6.242, 8.828, 7.06], [6.242, 10.299, 5.043]]}, "structure_after_relaxing": {"cell_A": [[8.323, 0.0, 0.0], [0.0, 11.77, 0.0], [0.0, 0.0, 8.08]], "symbols": ["Ga", "P", "Ga", "P", "Ga", "P", "Ga", "P", "Ga", "Sb", "Ga", "P", "Ga", "P", "Ga", "Sb", "Ga", "Sb", "Ga", "P", "Ga", "P", "Ga", "Sb", "Ga", "Sb", "Ga", "Sb", "Ga", "Sb", "Ga", "Sb"], "positions_A": [[0.124, 0.141, 0.989], [0.056, 1.568, 2.973], [1.949, 3.051, 3.019], [2.046, 4.346, 0.976], [0.014, 0.295, 5.044], [0.033, 1.562, 7.107], [2.062, 2.934, 7.095], [2.015, 4.335, 5.095], [0.017, 5.724, 0.887], [0.047, 7.316, 3.001], [2.073, 8.991, 2.843], [2.014, 10.398, 0.933], [0.163, 5.864, 5.204], [0.074, 7.268, 7.131], [1.927, 8.817, 7.21], [2.04, 10.39, 5.08], [3.995, -0.008, 0.861], [4.142, 1.538, 3.004], [6.412, 2.934, 2.871], [6.296, 4.335, 0.956], [4.163, 0.144, 5.245], [4.115, 1.559, 7.142], [6.247, 2.816, 7.201], [6.269, 4.376, 5.074], [4.169, 5.579, 0.989], [4.093, 7.292, 2.975], [6.225, 8.813, 3.052], [6.268, 10.362, 0.967], [3.961, 5.714, 5.049], [4.13, 7.297, 7.105], [6.436, 8.642, 7.084], [6.299, 10.386, 5.123]]}}, "second_layer": {"material": "MgSe", "cell": "four atoms", "unstrained_a_by_Vegards_law_A": 5.934, "mean_strain_in_plane_percent": -0.83, "strain_along_growth_axis_percent": 0.78, "mean_tensile_stress_in_plane_GPa": -0.6, "mean_bond_lengths_A": {"Mg–Se": 2.562}, "band_gap_eV": {"HSE06": 3.644, "HSE06 with spin–orbit coupling": 3.533}, "HSE06_valleys_above_conduction_edge_eV": {"Γ": [-0.0], "X": [0.62, 0.62, 0.6], "Δ": [0.81, 0.81, 0.79], "L": [1.65, 1.65, 1.58, 1.58]}, "r2SCAN_splitting_of_top_two_valence_bands_eV": 0.054, "structure_before_relaxing": {"cell_A": [[4.161, 0.0, 0.0], [0.0, 5.885, 0.0], [0.0, 0.0, 4.217]], "symbols": ["Mg", "Se", "Mg", "Se"], "positions_A": [[0.0, 0.0, 1.054], [0.0, 1.471, 3.163], [2.081, 2.942, 3.163], [2.081, 4.414, 1.054]]}, "structure_after_relaxing": {"cell_A": [[4.161, 0.0, 0.0], [0.0, 5.885, 0.0], [0.0, 0.0, 4.229]], "symbols": ["Mg", "Se", "Mg", "Se"], "positions_A": [[-0.0, 0.008, 1.057], [0.0, 1.463, 3.172], [2.081, 2.95, 3.172], [2.081, 4.406, 1.057]]}}, "superlattice_before_relaxing": {"cell_A": [[8.323, 0.0, 0.0], [0.0, 11.77, 0.0], [0.0, 0.0, 33.075]], "symbols": ["Ga", "P", "Ga", "P", "Ga", "P", "Ga", "P", "Ga", "Sb", "Ga", "P", "Ga", "P", "Ga", "Sb", "Ga", "Sb", "Ga", "P", "Ga", "P", "Ga", "Sb", "Ga", "Sb", "Ga", "Sb", "Ga", "Sb", "Ga", "Sb", "Ga", "P", "Ga", "P", "Ga", "P", "Ga", "P", "Ga", "Sb", "Ga", "P", "Ga", "P", "Ga", "Sb", "Ga", "Sb", "Ga", "P", "Ga", "P", "Ga", "Sb", "Ga", "Sb", "Ga", "Sb", "Ga", "Sb", "Ga", "Sb", "Mg", "Se", "Mg", "Se", "Mg", "Se", "Mg", "Se", "Mg", "Se", "Mg", "Se", "Mg", "Se", "Mg", "Se", "Mg", "Se", "Mg", "Se", "Mg", "Se", "Mg", "Se", "Mg", "Se", "Mg", "Se", "Mg", "Se", "Mg", "Se", "Mg", "Se", "Mg", "Se", "Mg", "Se", "Mg", "Se", "Mg", "Se", "Mg", "Se", "Mg", "Se", "Mg", "Se", "Mg", "Se", "Mg", "Se", "Mg", "Se", "Mg", "Se", "Mg", "Se", "Mg", "Se", "Mg", "Se", "Mg", "Se"], "positions_A": [[0.124, 0.141, 0.989], [0.056, 1.568, 2.973], [1.949, 3.051, 3.019], [2.046, 4.346, 0.976], [0.014, 0.295, 5.044], [0.033, 1.562, 7.107], [2.062, 2.934, 7.095], [2.015, 4.335, 5.095], [0.017, 5.724, 0.887], [0.047, 7.316, 3.001], [2.073, 8.991, 2.843], [2.014, 10.398, 0.933], [0.163, 5.864, 5.204], [0.074, 7.268, 7.131], [1.927, 8.817, 7.21], [2.04, 10.39, 5.08], [3.995, 11.762, 0.861], [4.142, 1.538, 3.004], [6.412, 2.934, 2.871], [6.296, 4.335, 0.956], [4.163, 0.144, 5.245], [4.115, 1.559, 7.142], [6.247, 2.816, 7.201], [6.269, 4.376, 5.074], [4.169, 5.579, 0.989], [4.093, 7.292, 2.975], [6.225, 8.813, 3.052], [6.268, 10.362, 0.967], [3.961, 5.714, 5.049], [4.13, 7.297, 7.105], [6.436, 8.642, 7.084], [6.299, 10.386, 5.123], [0.124, 0.141, 9.069], [0.056, 1.568, 11.053], [1.949, 3.051, 11.1], [2.046, 4.346, 9.056], [0.014, 0.295, 13.124], [0.033, 1.562, 15.187], [2.062, 2.934, 15.175], [2.015, 4.335, 13.176], [0.017, 5.724, 8.967], [0.047, 7.316, 11.081], [2.073, 8.991, 10.923], [2.014, 10.398, 9.013], [0.163, 5.864, 13.284], [0.074, 7.268, 15.211], [1.927, 8.817, 15.29], [2.04, 10.39, 13.16], [3.995, 11.762, 8.941], [4.142, 1.538, 11.084], [6.412, 2.934, 10.952], [6.296, 4.335, 9.037], [4.163, 0.144, 13.325], [4.115, 1.559, 15.222], [6.247, 2.816, 15.281], [6.269, 4.376, 13.154], [4.169, 5.579, 9.069], [4.093, 7.292, 11.055], [6.225, 8.813, 11.132], [6.268, 10.362, 9.047], [3.961, 5.714, 13.129], [4.13, 7.297, 15.185], [6.436, 8.642, 15.164], [6.299, 10.386, 13.203], [0.0, 0.008, 17.218], [0.0, 1.463, 19.332], [2.081, 2.95, 19.332], [2.081, 4.406, 17.218], [0.0, 0.008, 21.446], [0.0, 1.463, 23.561], [2.081, 2.95, 23.561], [2.081, 4.406, 21.446], [0.0, 0.008, 25.675], [0.0, 1.463, 27.789], [2.081, 2.95, 27.789], [2.081, 4.406, 25.675], [0.0, 0.008, 29.904], [0.0, 1.463, 32.018], [2.081, 2.95, 32.018], [2.081, 4.406, 29.904], [0.0, 5.893, 17.218], [0.0, 7.348, 19.332], [2.081, 8.835, 19.332], [2.081, 10.291, 17.218], [0.0, 5.893, 21.446], [0.0, 7.348, 23.561], [2.081, 8.835, 23.561], [2.081, 10.291, 21.446], [0.0, 5.893, 25.675], [0.0, 7.348, 27.789], [2.081, 8.835, 27.789], [2.081, 10.291, 25.675], [0.0, 5.893, 29.904], [0.0, 7.348, 32.018], [2.081, 8.835, 32.018], [2.081, 10.291, 29.904], [4.161, 0.008, 17.218], [4.161, 1.463, 19.332], [6.242, 2.95, 19.332], [6.242, 4.406, 17.218], [4.161, 0.008, 21.446], [4.161, 1.463, 23.561], [6.242, 2.95, 23.561], [6.242, 4.406, 21.446], [4.161, 0.008, 25.675], [4.161, 1.463, 27.789], [6.242, 2.95, 27.789], [6.242, 4.406, 25.675], [4.161, 0.008, 29.904], [4.161, 1.463, 32.018], [6.242, 2.95, 32.018], [6.242, 4.406, 29.904], [4.161, 5.893, 17.218], [4.161, 7.348, 19.332], [6.242, 8.835, 19.332], [6.242, 10.291, 17.218], [4.161, 5.893, 21.446], [4.161, 7.348, 23.561], [6.242, 8.835, 23.561], [6.242, 10.291, 21.446], [4.161, 5.893, 25.675], [4.161, 7.348, 27.789], [6.242, 8.835, 27.789], [6.242, 10.291, 25.675], [4.161, 5.893, 29.904], [4.161, 7.348, 32.018], [6.242, 8.835, 32.018], [6.242, 10.291, 29.904]]}, "superlattice_after_relaxing": {"cell_A": [[8.323, 0.0, 0.0], [0.0, 11.77, 0.0], [0.0, 0.0, 33.075]], "symbols": ["Ga", "P", "Ga", "P", "Ga", "P", "Ga", "P", "Ga", "Sb", "Ga", "P", "Ga", "P", "Ga", "Sb", "Ga", "Sb", "Ga", "P", "Ga", "P", "Ga", "Sb", "Ga", "Sb", "Ga", "Sb", "Ga", "Sb", "Ga", "Sb", "Ga", "P", "Ga", "P", "Ga", "P", "Ga", "P", "Ga", "Sb", "Ga", "P", "Ga", "P", "Ga", "Sb", "Ga", "Sb", "Ga", "P", "Ga", "P", "Ga", "Sb", "Ga", "Sb", "Ga", "Sb", "Ga", "Sb", "Ga", "Sb", "Mg", "Se", "Mg", "Se", "Mg", "Se", "Mg", "Se", "Mg", "Se", "Mg", "Se", "Mg", "Se", "Mg", "Se", "Mg", "Se", "Mg", "Se", "Mg", "Se", "Mg", "Se", "Mg", "Se", "Mg", "Se", "Mg", "Se", "Mg", "Se", "Mg", "Se", "Mg", "Se", "Mg", "Se", "Mg", "Se", "Mg", "Se", "Mg", "Se", "Mg", "Se", "Mg", "Se", "Mg", "Se", "Mg", "Se", "Mg", "Se", "Mg", "Se", "Mg", "Se", "Mg", "Se", "Mg", "Se", "Mg", "Se"], "positions_A": [[0.119, 0.146, 1.169], [0.051, 1.729, 2.996], [1.954, 3.222, 3.052], [2.057, 4.481, 1.03], [0.006, 0.442, 5.055], [0.033, 1.705, 7.107], [2.067, 3.073, 7.105], [2.019, 4.486, 5.12], [0.005, 5.76, 0.996], [0.051, 7.468, 3.005], [2.07, 9.143, 2.845], [2.034, 10.508, 0.93], [0.164, 6.012, 5.209], [0.07, 7.421, 7.133], [1.931, 8.961, 7.212], [2.034, 10.535, 5.085], [4.024, 11.787, 1.021], [4.139, 1.711, 3.019], [6.398, 3.097, 2.847], [6.274, 4.485, 0.93], [4.164, 0.281, 5.238], [4.118, 1.694, 7.138], [6.245, 2.957, 7.194], [6.277, 4.516, 5.068], [4.163, 5.72, 1.005], [4.099, 7.468, 2.944], [6.237, 8.965, 3.014], [6.273, 10.43, 0.879], [3.971, 5.857, 5.015], [4.131, 7.44, 7.086], [6.431, 8.794, 7.087], [6.298, 10.524, 5.107], [0.127, 0.279, 9.059], [0.06, 1.722, 11.015], [1.951, 3.215, 11.09], [2.047, 4.5, 9.051], [0.012, 0.441, 13.053], [0.023, 1.637, 15.1], [2.07, 2.944, 15.009], [2.017, 4.505, 13.169], [0.011, 5.87, 8.965], [0.055, 7.449, 11.089], [2.078, 9.125, 10.928], [2.022, 10.538, 9.018], [0.152, 6.036, 13.322], [0.051, 7.439, 15.244], [1.959, 8.835, 15.166], [2.039, 10.542, 13.151], [4.001, 11.907, 8.946], [4.138, 1.69, 11.08], [6.41, 3.08, 10.941], [6.291, 4.482, 9.028], [4.162, 0.288, 13.313], [4.131, 1.655, 15.22], [6.242, 2.847, 15.124], [6.275, 4.545, 13.136], [4.169, 5.732, 9.069], [4.092, 7.425, 11.08], [6.227, 8.937, 11.174], [6.27, 10.496, 9.078], [3.977, 5.878, 13.191], [4.153, 7.399, 15.297], [6.408, 8.784, 15.166], [6.3, 10.547, 13.231], [0.001, 0.023, 17.086], [0.0, 1.294, 19.332], [2.067, 2.775, 19.314], [2.041, 4.239, 17.18], [0.002, -0.138, 21.453], [0.0, 1.322, 23.565], [2.076, 2.813, 23.544], [2.078, 4.255, 21.418], [0.001, -0.121, 25.688], [-0.003, 1.307, 27.824], [2.077, 2.791, 27.776], [2.076, 4.253, 25.667], [0.007, -0.128, 29.962], [0.027, 1.413, 32.064], [2.08, 2.946, 32.09], [2.082, 4.249, 29.874], [0.003, 5.827, 17.192], [-0.004, 7.212, 19.348], [2.072, 8.706, 19.331], [2.048, 10.237, 17.237], [0.0, 5.75, 21.45], [0.001, 7.202, 23.56], [2.076, 8.7, 23.567], [2.08, 10.148, 21.451], [0.001, 5.749, 25.671], [-0.001, 7.211, 27.777], [2.076, 8.706, 27.79], [2.076, 10.156, 25.677], [0.011, 5.724, 29.862], [0.048, 7.171, 31.993], [2.071, 8.796, 32.104], [2.079, 10.143, 29.914], [4.156, -0.026, 17.128], [4.16, 1.309, 19.337], [6.254, 2.772, 19.366], [6.289, 4.225, 17.243], [4.157, -0.132, 21.452], [4.157, 1.328, 23.559], [6.243, 2.808, 23.563], [6.24, 4.262, 21.451], [4.157, -0.128, 25.669], [4.161, 1.313, 27.788], [6.242, 2.799, 27.78], [6.242, 4.26, 25.674], [4.153, -0.132, 29.907], [4.13, 1.399, 31.992], [6.24, 2.896, 32.052], [6.237, 4.266, 29.874], [4.166, 5.659, 17.416], [4.161, 7.223, 19.437], [6.247, 8.713, 19.334], [6.271, 10.218, 17.232], [4.156, 5.746, 21.513], [4.157, 7.212, 23.602], [6.243, 8.692, 23.546], [6.24, 10.156, 21.447], [4.157, 5.743, 25.694], [4.159, 7.22, 27.786], [6.243, 8.702, 27.727], [6.243, 10.165, 25.637], [4.146, 5.737, 29.868], [4.116, 7.167, 32.007], [6.249, 8.613, 31.869], [6.243, 10.155, 29.825]]}, "run_times": ["r²SCAN+rVV10 relaxation of a strained layer in VASP, 2 runs (4 to 32 atoms): 126 to 2,563 s each on 16 vCPUs (AMD EPYC, Intel Xeon).", "r²SCAN and HSE06 levels of a strained layer in VASP, 2 runs (4 to 32 atoms): 70 to 1,826 s each on 16 vCPUs (AMD EPYC, Intel Xeon).", "r²SCAN levels of a strained layer, without and with spin–orbit coupling, in VASP, 2 runs (4 to 32 atoms): 43 to 509 s each on 16 vCPUs (AMD EPYC, Intel Xeon).", "r²SCAN relaxation of the superlattice in VASP (128 atoms): 3,973 s on 60 vCPUs (Intel Xeon)."]}